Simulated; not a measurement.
{"material": "amorphous SiO₂/largely crystalline HfO₂ with an oxide layer of 50% In and 50% Sc", "family": "dipole layers between amorphous silica and largely crystalline hafnia", "design": {"dopant": "In", "codopant": "Sc", "share": 50}, "added_cations_1e14_per_cm2": {"In": 3.63, "Sc": 3.63}, "method": "Learned potentials made this structure. NEP89 quenched the two films, and PET-MAD relaxed them, and then, with every mass set to 25 u, melted the middle of the stack at 5000 K, held it at 3200 K for 4.5 ps, cooled it to 1400 K in 9 ps and then to 100 K, and relaxed it. r²SCAN at 500 eV (PAW, Γ point, dipole correction) then relaxed it for up to 12 steps, towards 0.12 eV/Å. Atoms tagged 0 stayed where the potentials put them, and those tagged 2 moved as one body. The undoped stacks' and crystalline oxides' values were calculated beforehand in the DFT code, with the same PAW files. A threshold shift is the vacuum step of a blank, which is the same stack with a layer of HfO₂, less this stack's.", "check_against_measurements": "This method missed its check: for six elements, differences between mean shifts were 0.32 V off, where 0.25 was allowed and predicting no change gives 0.44. That supports a large change's direction, and not its size. The other quantities are unchecked. No measured shift was compared for In. Measured with Sc alone, in other stacks: −0.05 V for a whole film of its oxide, with fixed charge taken out (Adachi et al., ECS Transactions 11(4), 157, 2007).", "limits": "There is no silicon channel, gate metal or fixed charge, and the layer was put at the interface by hand. The potentials have no explicit long-range electrostatics. PET-MAD's energies favour large dipoles more than r²SCAN's do, so it probably exaggerates differences between layers. The slab's free faces can set its gap. The melt's height is fixed by an assumed volume for each oxide, which the added thickness mostly repeats.", "note": "This is one small glass. Its step scatters from glass to glass by 0.6 to 1.2 V, depending on the layer, so only the mean of many is a prediction. A state's shares are as the DFT code divides it among the atoms, and another division would give other shares.", "zero_of_the_shifts": "The blank only adds HfO₂ to HfO₂, which should shift nothing, yet its vacuum step lies 0.26 ± 0.05 V from that of the stack with no layer, for an unknown cause. So the zero of these shifts is unsure by about that much, and those from the blank were mostly more negative than the measured ones. This layer's mean shift is negative from the blank and positive from the stack with no layer, so the calculation doesn't show which way it moves a threshold.", "threshold_shift_of_all_cells_V": {"mean": -0.08, "standard_error": 0.066, "cells": 127, "mean_from_the_stack_with_no_layer": 0.192}, "r2SCAN": {"vacuum_step_hafnia_less_silica_eV": -0.895, "slab_gap_eV": 3.928, "highest_filled_state_shares": {"O": 0.96, "Si": 0.0, "Hf": 0.02, "Sc": 0.01, "In": 0.0}, "lowest_empty_state_shares": {"O": 0.54, "Si": 0.05, "Hf": 0.1, "Sc": 0.08, "In": 0.23}, "threshold_shift_V": -0.021, "largest_force_left_eV_per_angstrom": 0.257, "dopants": {"In": {"effective_coordination_number": 5.32, "oxygen_bond_angstrom": 2.157, "share_of_its_oxygens_on_Si": 0.43, "share_of_its_oxygens_on_Hf": 0.71}, "Sc": {"effective_coordination_number": 4.0, "oxygen_bond_angstrom": 2.044, "share_of_its_oxygens_on_Si": 0.67, "share_of_its_oxygens_on_Hf": 0.27}}, "Si_O_Si_bridges": 39, "oxygens_on_one_Si": 18, "O_O_bonds": 0}, "structure_from_the_learned_potentials": {"cell_angstrom": [10.5, 10.5, 29.0], "elements": "O O O O O O O O O O Si O O Si O Si O Si Si Si O O Si O Si Si O O O O O O O O O Si Si Si Si O O O O Si Si Si Si O O O O O O Si O Si Si Si O Si Si O O O Si O O O O O O O O O Hf O O Hf O O O O Hf Hf O Hf Hf O O O O O O O Hf Hf Hf O O O Hf O O O O Hf O O O O O Hf Hf O O O O Hf O O O Hf Hf O O Hf Hf O O O Hf O Hf O O Hf Hf O Hf O Hf O O O Sc O In In In O Sc O O O Sc Sc O O O O O O O In", "tags": "11111101011001100110110011000111111010000000110010101101010001010100000021221212222211112112111112211221111222121222221121212211222221111121221111111111111111111111", "positions_angstrom": [[1.657, 7.032, 11.706], [10.097, 8.656, 12.329], [9.159, 8.368, 15.171], [0.559, 0.176, 10.709], [10.059, 3.946, 10.399], [0.214, 6.627, 13.785], [4.453, 9.65, 6.825], [7.934, 2.71, 14.324], [8.537, 1.467, 6.376], [9.554, 6.314, 11.242], [2.801, 5.863, 11.627], [7.376, 3.233, 5.063], [0.946, 4.693, 7.065], [6.9, 1.588, 14.848], [5.974, 0.057, 10.624], [6.876, 3.673, 8.986], [5.668, 2.308, 6.588], [6.995, 9.326, 10.886], [1.117, 3.565, 10.398], [7.638, 4.477, 6.104], [7.595, 4.699, 10.048], [6.964, 2.128, 9.471], [7.037, 1.801, 5.848], [3.736, 7.984, 8.884], [0.886, 0.981, 12.09], [9.948, 10.132, 9.633], [4.227, 7.091, 6.477], [0.634, 2.072, 6.656], [2.06, 8.692, 6.958], [1.296, 2.566, 11.671], [2.904, 5.138, 13.118], [4.166, 6.37, 10.867], [7.117, 9.182, 12.542], [2.243, 0.864, 13.024], [8.49, 9.68, 10.307], [10.15, 5.696, 7.089], [9.701, 6.842, 15.094], [1.544, 3.213, 7.394], [5.978, 0.838, 9.235], [6.539, 0.26, 5.471], [0.088, 8.867, 8.79], [5.784, 6.479, 8.454], [7.687, 3.846, 7.602], [4.573, 2.698, 7.714], [5.716, 8.492, 13.356], [4.948, 7.197, 9.685], [0.469, 8.68, 7.208], [9.09, 5.178, 5.963], [6.19, 8.025, 10.369], [5.279, 3.87, 8.629], [5.628, 8.982, 14.914], [10.352, 9.984, 6.433], [2.164, 4.753, 10.631], [10.132, 1.76, 17.473], [9.738, 0.863, 8.563], [0.108, 7.178, 12.179], [5.798, 6.813, 6.846], [9.148, 5.237, 10.075], [4.536, 1.378, 8.67], [9.944, 0.983, 6.963], [3.575, 8.362, 7.295], [0.156, 6.413, 16.331], [6.461, 5.6, 6.017], [1.388, 7.322, 19.082], [6.073, 9.755, 6.688], [7.874, 0.228, 15.107], [9.519, 5.755, 8.582], [6.605, 8.215, 6.536], [3.15, 3.108, 7.053], [6.627, 10.364, 8.104], [1.504, 2.949, 8.982], [10.481, 7.232, 6.691], [4.702, 1.272, 22.12], [9.824, 5.459, 20.278], [1.2, 7.993, 23.509], [1.198, 9.247, 21.926], [5.671, 1.227, 13.871], [6.449, 5.409, 22.409], [5.556, 4.452, 15.096], [1.202, 6.522, 22.121], [6.448, 4.034, 23.879], [8.196, 9.249, 21.926], [9.95, 5.41, 22.409], [4.702, 2.742, 23.511], [4.816, 4.86, 18.17], [1.223, 3.464, 19.802], [4.513, 3.485, 16.392], [6.342, 0.044, 20.205], [8.2, 6.525, 22.119], [6.58, 2.786, 19.407], [2.994, 9.971, 20.326], [1.203, 3.996, 21.929], [3.09, 5.121, 20.11], [9.478, 3.158, 16.97], [2.827, 0.828, 17.272], [2.889, 5.998, 18.2], [4.543, 8.551, 16.584], [2.952, 1.594, 23.937], [2.95, 4.035, 23.887], [4.506, 10.132, 18.023], [8.226, 3.965, 19.819], [9.945, 1.595, 23.936], [2.952, 6.846, 23.937], [3.226, 2.242, 15.372], [8.873, 0.906, 18.159], [4.585, 3.559, 19.834], [4.242, 2.236, 18.047], [6.449, 9.286, 23.884], [8.2, 1.277, 22.11], [4.7, 6.524, 22.118], [1.148, 2.05, 18.099], [9.948, 0.159, 22.41], [4.827, 9.18, 19.835], [6.449, 6.843, 23.936], [9.95, 6.845, 23.935], [4.706, 9.248, 21.924], [4.697, 3.997, 21.928], [2.95, 0.16, 22.409], [2.923, 2.536, 20.219], [10.391, 0.652, 16.275], [1.199, 1.272, 22.126], [6.283, 6.365, 18.64], [4.702, 7.993, 23.509], [10.012, 10.16, 20.307], [2.95, 9.286, 23.878], [8.2, 2.743, 23.505], [10.139, 6.343, 18.472], [8.558, 5.697, 14.963], [8.2, 4.001, 21.923], [6.454, 1.592, 23.934], [8.199, 7.994, 23.51], [9.948, 4.037, 23.88], [6.452, 0.157, 22.408], [6.572, 7.926, 19.827], [10.087, 1.008, 13.018], [8.893, 9.81, 16.764], [1.197, 9.235, 19.715], [8.146, 5.52, 18.327], [1.2, 2.745, 23.513], [9.449, 8.319, 18.239], [2.951, 5.407, 22.414], [9.945, 9.286, 23.881], [0.811, 3.926, 14.517], [2.913, 4.717, 16.529], [9.367, 3.714, 15.123], [1.685, 9.936, 17.988], [8.966, 9.887, 13.503], [6.394, 1.103, 18.196], [1.982, 5.805, 15.036], [1.109, 4.901, 18.368], [4.005, 0.161, 13.936], [4.314, 7.538, 18.647], [6.062, 7.021, 16.707], [6.378, 5.134, 20.314], [2.262, 2.983, 13.726], [6.523, 6.06, 14.994], [7.117, 9.685, 17.674], [3.053, 7.241, 16.295], [6.239, 2.021, 16.305], [9.824, 2.829, 19.889], [6.003, 6.927, 13.336], [4.423, 9.147, 12.694], [3.366, 10.086, 15.757], [8.158, 9.364, 19.729]]}, "structure_after_r2SCAN": {"cell_angstrom": [10.5, 10.5, 29.0], "elements": "O O O O O O O O O O Si O O Si O Si O Si Si Si O O Si O Si Si O O O O O O O O O Si Si Si Si O O O O Si Si Si Si O O O O O O Si O Si Si Si O Si Si O O O Si O O O O O O O O O Hf O O Hf O O O O Hf Hf O Hf Hf O O O O O O O Hf Hf Hf O O O Hf O O O O Hf O O O O O Hf Hf O O O O Hf O O O Hf Hf O O Hf Hf O O O Hf O Hf O O Hf Hf O Hf O Hf O O O Sc O In In In O Sc O O O Sc Sc O O O O O O O In", "tags": "11111101011001100110110011000111111010000000110010101101010001010100000021221212222211112112111112211221111222121222221121212211222221111121221111111111111111111111", "positions_angstrom": [[1.672, 7.036, 11.645], [10.286, 8.664, 12.405], [8.782, 7.653, 14.916], [0.522, 0.161, 10.668], [10.092, 3.999, 10.5], [0.065, 6.273, 13.535], [4.453, 9.65, 6.825], [7.598, 2.221, 13.849], [8.537, 1.467, 6.376], [9.506, 6.447, 11.119], [2.827, 5.876, 11.542], [7.376, 3.233, 5.063], [0.946, 4.693, 7.065], [6.705, 1.105, 14.58], [6.013, 0.056, 10.635], [6.876, 3.673, 8.986], [5.668, 2.308, 6.588], [7.005, 9.289, 10.899], [1.153, 3.608, 10.379], [7.638, 4.477, 6.104], [7.612, 4.676, 10.056], [6.965, 2.126, 9.457], [7.037, 1.801, 5.848], [3.736, 7.984, 8.884], [0.923, 1.008, 11.972], [9.918, 10.119, 9.611], [4.227, 7.091, 6.477], [0.634, 2.072, 6.656], [2.06, 8.692, 6.958], [1.463, 2.523, 11.542], [2.973, 5.118, 12.969], [4.21, 6.326, 10.799], [7.161, 8.941, 12.498], [2.268, 0.665, 12.805], [8.5, 9.666, 10.316], [10.15, 5.696, 7.089], [9.397, 6.176, 14.733], [1.544, 3.213, 7.394], [5.978, 0.838, 9.235], [6.539, 0.26, 5.471], [0.088, 8.867, 8.79], [5.784, 6.479, 8.454], [7.687, 3.846, 7.602], [4.573, 2.698, 7.714], [5.831, 8.077, 13.208], [4.957, 7.208, 9.664], [0.469, 8.68, 7.208], [9.09, 5.178, 5.963], [6.217, 8.039, 10.265], [5.279, 3.87, 8.629], [5.554, 8.447, 14.773], [10.352, 9.984, 6.433], [2.167, 4.824, 10.496], [10.076, 0.982, 16.652], [9.738, 0.863, 8.563], [0.121, 7.148, 12.111], [5.798, 6.813, 6.846], [9.148, 5.256, 10.072], [4.536, 1.378, 8.67], [9.944, 0.983, 6.963], [3.575, 8.362, 7.295], [-0.178, 5.701, 15.989], [6.461, 5.6, 6.017], [1.158, 6.53, 18.702], [6.073, 9.755, 6.688], [7.674, -0.217, 14.911], [9.519, 5.755, 8.582], [6.605, 8.215, 6.536], [3.15, 3.108, 7.053], [6.627, 10.364, 8.104], [1.504, 2.949, 8.982], [10.481, 7.232, 6.691], [4.452, 0.408, 21.739], [9.582, 4.633, 19.902], [0.949, 7.13, 23.128], [0.947, 8.384, 21.545], [5.405, 0.712, 13.723], [6.198, 4.545, 22.028], [4.887, 3.65, 14.417], [0.952, 5.658, 21.741], [6.198, 3.17, 23.498], [7.946, 8.386, 21.546], [9.699, 4.547, 22.028], [4.451, 1.878, 23.13], [4.605, 4.026, 17.852], [0.961, 2.667, 19.385], [4.343, 2.796, 16.12], [6.08, -0.804, 19.854], [7.949, 5.661, 21.738], [6.362, 1.949, 19.125], [2.747, 9.124, 19.928], [0.952, 3.132, 21.548], [2.835, 4.275, 19.748], [9.544, 2.326, 15.966], [2.644, 0.078, 16.904], [2.652, 5.225, 17.869], [4.348, 7.779, 16.226], [2.701, 0.73, 23.556], [2.699, 3.171, 23.507], [4.316, 9.296, 17.656], [7.996, 3.15, 19.461], [9.694, 0.732, 23.556], [2.701, 5.982, 23.556], [3.059, 1.508, 15.224], [8.891, 0.262, 17.525], [4.338, 2.711, 19.49], [4.113, 1.392, 17.717], [6.198, 8.422, 23.504], [7.95, 0.413, 21.73], [4.449, 5.66, 21.737], [0.984, 1.329, 17.451], [9.697, -0.704, 22.029], [4.586, 8.335, 19.468], [6.198, 5.979, 23.555], [9.699, 5.981, 23.554], [4.455, 8.385, 21.543], [4.446, 3.133, 21.547], [2.699, -0.704, 22.028], [2.64, 1.691, 19.75], [10.277, -0.286, 15.548], [0.948, 0.408, 21.745], [6.079, 5.516, 18.209], [4.451, 7.13, 23.128], [9.742, 9.383, 19.926], [2.699, 8.423, 23.497], [7.949, 1.88, 23.124], [9.9, 5.533, 18.081], [8.403, 4.944, 14.368], [7.949, 3.138, 21.542], [6.204, 0.729, 23.553], [7.948, 7.13, 23.129], [9.698, 3.173, 23.5], [6.201, -0.707, 22.028], [6.368, 7.092, 19.368], [10.108, 1.173, 12.916], [8.716, 9.006, 16.484], [0.924, 8.448, 19.304], [7.932, 4.651, 17.912], [0.949, 1.881, 23.133], [9.25, 7.54, 17.943], [2.7, 4.543, 22.033], [9.694, 8.423, 23.501], [0.964, 3.484, 14.009], [2.729, 4.054, 16.178], [9.42, 2.937, 14.17], [1.382, 9.239, 17.622], [9.198, 9.864, 13.577], [6.14, 0.357, 17.819], [1.756, 5.331, 14.757], [0.856, 4.117, 17.969], [3.826, -0.419, 13.684], [4.138, 6.693, 18.282], [5.79, 6.05, 16.202], [6.152, 4.339, 19.924], [2.665, 2.725, 13.548], [6.288, 5.092, 14.437], [6.976, 9.003, 17.396], [2.757, 6.599, 16.071], [6.175, 1.613, 16.071], [9.595, 2.026, 19.463], [6.135, 6.504, 13.124], [4.499, 8.638, 12.492], [3.126, 9.297, 15.406], [7.907, 8.523, 19.406]]}, "run_times": ["melt and quench of 2 cells with the learned potential PET-MAD, 64 runs (164 atoms): 2,557 to 7,213 s each on 4 vCPUs (AMD EPYC, Intel Xeon).", "r²SCAN relaxation, 128 runs (164 atoms): 101 to 719 s each on 16 vCPUs (AMD EPYC, Intel Xeon).", "HSE06 single point, 4 runs (164 atoms): 594 to 761 s each on 16 vCPUs (AMD EPYC, Intel Xeon)."]}